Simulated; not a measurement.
{"formula": "YCrOSe2", "space_group": "C2/m", "property": "plasma frequency and Fermi velocity", "method": {"name": "r²SCAN", "program": "The DFT code and BoltzTraP2 26.3.1", "known_error": "In our tests on 28 metals, its plasma frequencies missed the measured ones by 13% in the median and were mostly too high, most of all in the magnets Fe and FeSn, at 1.7 and 2.6 times the measured."}, "notes": ["BoltzTraP2 interpolated the bands from 1207 irreducible k-points. The sums over the Fermi surface are at 300 K, without spin–orbit coupling. The plasma frequency is Drude's, unscreened. All electrons are taken to have one mean free path λ, which isn't calculated. Correlations that make electrons heavier are left out.", "These are the figures of the magnetic order that is given, and can change much with that order.", "The remaining notes are on the crystal's structure and ground state.", "r²SCAN can give a metal moments that are too large, or that the real one lacks, and can choose the wrong order."], "caution": "Some of these results are doubtful; see the notes after them.", "structure": {"cell": {"a": 11.593, "b": 3.737, "c": 8.13, "beta": 91.82}, "sites": [["Y", "4i", 0.2283, 0, 0.3114], ["Cr", "2a", 0, 0, 0], ["Cr", "2d", 0, 0.5, 0.5], ["O", "4i", 0.3329, 0, 0.5584], ["Se", "4i", 0.0525, 0, 0.7018], ["Se", "4i", 0.3564, 0, 0.9637]], "relaxed_in": "r²SCAN", "starting_structure": "a calculated one, made by putting other elements into a structure from the Materials Project or the Crystallography Open Database and relaxing it with the learned potential PET-OMat"}, "values": {"plasma_frequency_eV": 0.41, "rms_fermi_velocity_1e5_m_per_s": 1.82, "resistivity_times_mean_free_path_1e-16_ohm_m2": 680, "lowest_plasma_frequency_eV": 0.28, "highest_plasma_frequency_eV": 0.5, "resistivity_times_mean_free_path_along_best_axis_1e-16_ohm_m2": 548, "resistivity_times_mean_free_path_along_worst_axis_1e-16_ohm_m2": 793}, "ground_state": {"method": "r²SCAN", "program": "dft", "energy_above_hull_meV_per_atom": 36, "magnetic_order": "antiferromagnetic", "kind_of_order_is_decided_in_this_method": false}, "notes_on_the_results": {"notes": ["The plasma frequency is 0.50 eV along b, 0.41 normal to the bc plane and 0.28 along c, with a root mean square of 0.41. On their own k-mesh, these sums have 0.033 states per eV and atom at the Fermi level.", "The resistivity times λ is 548 × 10⁻¹⁶ Ω m² along b, 756 at 4° from the normal to the ab plane and 793 at 4° from a, with a harmonic mean of 680.", "In this method it has few carriers, whose number rests on a slight overlap of the bands, so these figures are only rough.", "The remaining notes are on the crystal's structure and ground state.", "The magnetic order is undecided, since the lowest states are too close to rank with confidence.", "The ground state's bands, in r²SCAN, touch or overlap only slightly, and that functional can close a real gap."]}, "run_times": {"this_property": ["r²SCAN single point with band energies, 9 runs (20 atoms, 270 k-points, spin-polarised): from 26 s (bands at 65 k-points) to 3.9 min (bands at 320 k-points) on 16 vCPUs, summing to 16 min.", "BoltzTraP2, band interpolation and Boltzmann transport, 4 runs (20 atoms, 4 bands): from 3 s (168 irreducible k-points) to 8 s (1,207 irreducible k-points) on 4 vCPUs (Intel Xeon), summing to 19 s.", "Together these used 4.3 vCPU-hours."]}}